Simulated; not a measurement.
{"formula": "Cr2Mn", "space_group": "Cmcm", "property": "magnetocrystalline anisotropy and orbital moments", "method": {"name": "r²SCAN with spin–orbit coupling, in the projected form, by second variation, summed by tetrahedra", "program": "dft", "known_error": "On 20 ferromagnetic metals in our tests, given their measured structures and orders, it had the measured easy direction for 16 and the anisotropy constant within a factor of two for 10, but another order can reverse its sign. r²SCAN has no unique form for spins that can tilt. On 60 random magnets with small cells, in the DFT code but with smearing, older PAW data and coarser k-meshes, the spin–orbit part in its multicollinear form, which we trust less, differed from the projected form's by a median of 21%, and had the other sign for 6. In the projected form, second variation came within 10% of self-consistent runs for 56 of the 58 of those that had both."}, "notes": ["The anisotropy is for 0 K, and includes the dipolar energy. We haven't tested the orbital moments against measurements.", "The remaining notes are on the crystal's structure and ground state.", "r²SCAN puts the magnetic metals Cr, Fe and Co too low in energy beside many of their compounds, so one that has been made can seem unstable, most of all where that element is among its competing phases.", "r²SCAN can give a metal moments that are too large, or that the real one lacks, and can choose the wrong order.", "r²SCAN's large moments on Cr or Mn made several metals' volumes over 5% too large in our tests."], "values": {"anisotropy_constant_MJ_per_m3": 0.12, "anisotropy_energy_meV_per_magnetic_atom": 0.01, "easy_axis": "b", "hard_axis": "a", "direction_is_clear_of_the_k_point_error": true, "orbital_moments_μB": {"spins along b": {"Cr1": -0.016, "Cr2": -0.012, "Mn": 0.007}, "spins along c": {"Cr1": -0.012, "Cr2": -0.014, "Mn": 0.006}}}, "structure": {"cell": {"a": 2.975, "b": 12.963, "c": 4.309}, "sites": [["Cr", "4c", 0, 0.0835, 0.25], ["Cr", "4c", 0, 0.7498, 0.25], ["Mn", "4c", 0, 0.4137, 0.25]], "relaxed_in": "r²SCAN", "starting_structure": "a calculated one from the Alexandria database"}, "ground_state": {"method": "r²SCAN", "program": "dft", "energy_above_hull_meV_per_atom": 23, "magnetic_order": "antiferromagnetic"}, "notes_on_the_results": {"notes": ["In the calculated order, spins are opposed in all of the Cr2–Mn pairs at 2.59 Å and in all of the Cr1–Mn pairs at 2.62 Å. An element's sites are numbered as they come in the structure. The real crystal's pattern can be another.", "Spin–orbit coupling is added to the collinear state by second variation. In r²SCAN the spin moments within atomic spheres are Cr1 ±2.86, Cr2 ±2.84, Mn ±3.64 μB. The magnetic atoms are taken to be those of Cr1, Cr2 and Mn.", "The easiest direction is b. Spins along c cost 0.0103 meV per magnetic atom more, and along a, the hardest, 0.0213. The barrier between the first two is K = 0.119 MJ/m³, to within about 0.005 from the k-points and how they are summed.", "In meV per magnetic atom, the energy along c less that along b is made of +0.0106 from spin–orbit coupling in second variation with smearing, +0.0002 from removing the smearing and −0.0005 from the dipolar fields between the atoms (without a sample's shape). Half the change in each element's spin–orbit energy is Cr +0.0096, Mn +0.0010. That splits what two elements cause together equally between them, and would add up to the first part if second order were exact.", "Orbital moments are means over a site's atoms, projected on orthogonalised (Löwdin) atomic orbitals, in second variation, and positive where parallel to the atom's spin.", "The dipolar part is summed over the spin density of the run without spin–orbit coupling. It leaves out each atom's field on itself, taking an atom to be all the points that lie nearest to it. With touching spheres as the atoms, it would be −0.0004 meV per magnetic atom, in place of −0.0005.", "In its projected form, r²SCAN sees the spin density only along the direction that is being tested, so a tilt of the spins away from that direction has no exchange field.", "The finest k-mesh has 2,352 points. The directions' energies are summed on it by tetrahedra, which have no smearing but converge more slowly with the k-mesh. The density, the spin and orbital moments and the elements' shares have a Gaussian smearing of 0.1 eV. The PAW data and the cutoff, of 528 eV, are the defaults of the DFT code."]}, "run_times": {"this_property": ["r²SCAN single point (12 atoms, 294 k-points, spin-polarised): 17 s on 8 vCPUs (Intel Xeon).", "NumPy and SciPy, dipolar sum over the spin density: 4 s on 8 vCPUs (Intel Xeon).", "r²SCAN single point with force-theorem magnetic anisotropy, continued from the converged state (12 atoms, 294 k-points, 2,352-point k-mesh for the non-self-consistent bands, spin-polarised): 3.6 min on 8 vCPUs (Intel Xeon).", "Together these used 32 vCPU-minutes."]}}